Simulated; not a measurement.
{"formula": "Bi17W3O34", "space_group": "P1", "property": "band gap and magnetic moments under pressure", "method": {"name": "r²SCAN+U (U = 3 eV on W), from cells of slightly less and more volume with the shape and atoms relaxed, at 0 K", "program": "dft", "known_error": "In our tests of r²SCAN on nine mostly stiff crystals without moments, the gap's dE/d ln V was on average 1.0 eV from the measured one and its dE/dP 7 meV per GPa, though a soft crystal's error per GPa can be many times that, and those tests say nothing of a magnet's slopes."}, "notes": ["The slopes leave out spin–orbit coupling, which can change them.", "The remaining notes are on the crystal's structure and ground state.", "With spin–orbit coupling a gap in r²SCAN+U is usually too narrow, so it needn't be nearer the real one than the gap without.", "r²SCAN+U can choose the wrong magnetic order, or give one to a crystal that really has none."], "caution": "Some of these results are doubtful; see the notes after them.", "values": {"gap_slope_with_pressure_meV_per_GPa": null, "gap_slope_with_log_volume_eV": null, "least_direct_gap_slope_with_log_volume_eV": null, "log_moment_slope_with_log_volume": null, "hydrostatic_bulk_modulus_GPa": null}, "structure": {"cell": {"a": 10.409, "b": 10.31, "c": 10.463, "alpha": 105.02, "beta": 107.7, "gamma": 114.88}, "sites": [["Bi", "1a", 0, 0, 0], ["Bi", "1a", 0.0461, 0.141, 0.714], ["Bi", "1a", 0.1342, 0.336, 0.4837], ["Bi", "1a", 0.1644, 0.4598, 0.1419], ["Bi", "1a", 0.2079, 0.617, 0.827], ["Bi", "1a", 0.2891, 0.9001, 0.1972], ["Bi", "1a", 0.371, 0.0763, 0.956], ["Bi", "1a", 0.4278, 0.2595, 0.6619], ["Bi", "1a", 0.4645, 0.3673, 0.3469], ["Bi", "1a", 0.5492, 0.6835, 0.7397], ["Bi", "1a", 0.6258, 0.8243, 0.465], ["Bi", "1a", 0.6573, 0.9481, 0.1341], ["Bi", "1a", 0.7312, 0.1319, 0.8724], ["Bi", "1a", 0.8122, 0.41, 0.2472], ["Bi", "1a", 0.8657, 0.5635, 0.9375], ["Bi", "1a", 0.904, 0.7059, 0.6154], ["Bi", "1a", 0.9679, 0.8967, 0.3386], ["W", "1a", 0.2954, 0.7987, 0.544], ["W", "1a", 0.5315, 0.522, 1.0191], ["W", "1a", 0.7026, 0.2084, 0.5274], ["O", "1a", 0.0822, 0.7006, 0.4701], ["O", "1a", 0.1003, 0.9672, 0.8402], ["O", "1a", 0.1146, 0.3607, 0.6817], ["O", "1a", 0.1666, 0.1443, 0.528], ["O", "1a", 0.175, 0.6055, 0.0323], ["O", "1a", 0.2936, 0.6277, 0.6265], ["O", "1a", 0.2836, 0.6579, 0.3642], ["O", "1a", 0.3398, 0.1264, 0.1717], ["O", "1a", 0.3573, 0.9253, 0.7423], ["O", "1a", 0.3305, 0.9557, 0.4864], ["O", "1a", 0.3388, 0.8797, 1.0057], ["O", "1a", 0.3678, 0.3195, 0.8491], ["O", "1a", 0.3915, 0.4145, 0.5679], ["O", "1a", 0.4364, 0.4872, 0.1331], ["O", "1a", 0.4367, 0.63, 0.9304], ["O", "1a", 0.5463, 0.2631, 0.4825], ["O", "1a", 0.548, 0.8774, 0.6318], ["O", "1a", 0.5659, 1.0162, 0.3543], ["O", "1a", 0.6301, 0.5373, 0.8571], ["O", "1a", 0.649, 0.1597, 0.1174], ["O", "1a", 0.693, 0.7099, 0.6035], ["O", "1a", 0.6626, 0.4411, 0.0758], ["O", "1a", 0.6952, 0.4846, 0.3734], ["O", "1a", 0.7074, 0.7339, 0.1529], ["O", "1a", 0.7355, 0.2789, 0.7236], ["O", "1a", 0.7292, 0.9534, 0.9632], ["O", "1a", 0.7958, 0.0852, 0.5826], ["O", "1a", 0.8468, 0.3378, 0.4933], ["O", "1a", 0.8847, 0.8859, 0.5043], ["O", "1a", 0.9221, 0.3783, 0.0868], ["O", "1a", 0.907, 0.0607, 0.2951], ["O", "1a", 0.9189, 0.6083, 0.7729], ["O", "1a", 0.9533, 0.164, 0.8886], ["O", "1a", 1.0277, 0.8249, 0.0932]], "relaxed_in": "r²SCAN+U (U = 3 eV on W)", "starting_structure": "a calculated one from the Materials Project"}, "ground_state": {"method": "r²SCAN+U", "program": "dft", "energy_above_hull_meV_per_atom": 68, "band_gap_eV": 0.86, "band_gap_with_spin_orbit_eV": 0.72, "magnetic_order": "ferromagnetic", "kind_of_order_is_decided_in_this_method": false}, "notes_on_the_results": {"notes": ["Under pressure the cell's shape doesn't follow smoothly, so the numbers that follow may be far off, and don't count as results. With 2% less and more volume (steps of 0.02 in ln V), and the shape and atoms relaxed, in the same magnetic order, the pressure changes by +0.79 and −0.93 GPa, which is a bulk modulus of 43.0 GPa. Each 1% of volume changes a by 0.06%, b by 0.56% and c by 0.34%, and the angles too. The r²SCAN+U gap changes by +23 meV when squeezed and by +56 meV when stretched. Those make no single slope. The squeezed side alone gives a dE/d ln V of −1.15 eV and the stretched side 2.82, and neither counts as a result. The least direct gap changes by −70 meV when squeezed and by +51 meV when stretched. Those make no single slope. The squeezed side alone gives a dE/d ln V of 3.51 eV and the stretched side 2.55, and neither counts as a result. The moments are too weak for a slope, at 0.020 μB per atom. From the squeezed cell to the stretched one, the integral of the spin density's size is 0.020, 0.020 and 0.020 μB per atom.", "Its elastic constants didn't settle whether the structure is mechanically stable, and these results are for it with its symmetry kept.", "The remaining notes are on the crystal's structure and ground state.", "The crystal's relaxation moved far from the starting structure.", "Started from a learned potential's guess instead, DFT relaxes the crystal into another form, with space group P1 and 16.14 Å³ per atom, which is 9 meV per atom lower.", "Another structure of this formula, one from the Materials Project in space group P1 too but with its atoms arranged differently, lies 19 meV per atom below the crystal.", "The magnetic order is undecided, since no order with opposed spins was tried.", "The ground state's band edges weren't searched for again with spin–orbit coupling, so its gap with that may be too wide.", "Where a spin is spread over several atoms, as here, the gap in r²SCAN+U was mostly from a tenth to nearly all of HSE06's in our tests."]}, "run_times": {"this_property": ["r²SCAN+U relaxation in a fixed cell, 11 runs (54 atoms, 4×4×4 k-mesh, spin-polarised): from 13 min to 34 min (both of those: 13 steps) on 16 vCPUs, summing to 4.3 h.", "r²SCAN+U single point with band energies, 3 runs (54 atoms, 4×4×4 k-mesh, spin-polarised): from 3.5 min (bands at 71 k-points) to 12 min (bands at 70 k-points) on 16 vCPUs, summing to 24 min.", "Together these used 75 vCPU-hours."]}}